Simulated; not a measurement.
{"formula": "Ba2Pb2YCu3O8", "space_group": "P222_1", "property": "orbital make-up of the electronic states", "method": {"name": "r²SCAN+U (U = 3 eV on Cu), with Löwdin's projections of the states", "program": "our DFT code", "known_error": "In our tests on eleven compounds of Cr to Ni, VASP's U, which acts on other orbitals than our DFT code's, gave the d states 1 to 9 points more of the valence edge, in one made the lowest empty state another band's, and moved the d states' centre up by up to 0.4 eV and the anion's p down by up to 0.6 in the five where those were compared, while another choice of orbitals often changes a share by 10 to 60% of itself."}, "notes": ["Our DFT code projects the states on free atoms' orbitals, made orthogonal by Löwdin's method, and our own script averages over energy, so counts and shares are approximate.", "A shell's centre is the mean energy of the middle 80% of its filled states, over all its element's atoms, and its marks are the means around their 10% and 90% points. Its count includes its share of the bonds, so a formally empty shell has one too.", "What a shell has below the lowest energy that is counted, as in the 2s bands of N, O and F, is left out, so its count can be short.", "Energies are from the valence-band top, and states are counted down to −12 eV, or −17 for Ba 5p and Pb 6s. A shell may have gaps between its marks, so its centre is a mean and needn't be a level. Weight in a distant band can pull a mark far out, and the centre too.", "The U lowers the filled states of the shell that it acts on and raises the empty ones, so these figures depend on its size.", "The shares of the highest filled and the lowest empty state are means over any states that are degenerate with them. Those within 0.3 eV can differ, since a flatter band nearby can outweigh that state.", "The rest of the states lies in shells that aren't named, such as most elements' outer s, or in no orbital, as between the atoms. Most metals' empty p shells aren't projected on, so their neighbours' counts and shares take in part of that weight.", "The empty d shell of Ba is projected on for the shares, and not for the counts.", "The d shells of Ba and Y are wide enough to take in part of the neighbours' states, so their weight in the filled states can be too high.", "These states are calculated without spin–orbit coupling, which would split Ba 5p and Pb 6p.", "The remaining notes are on the crystal's structure and ground state.", "In our tests on ten oxides and oxychlorides of divalent Cu, the gap in r²SCAN with a U missed measured ones by 0.4 eV on average, and was from 1.0 too narrow to 0.4 too wide.", "r²SCAN+U can choose the wrong magnetic order, or give one to a crystal that really has none.", "Where Cu is beyond divalent, the gap and the moments can be false: r²SCAN with a U gave both to LaCuO₃, whose films are paramagnetic metals (Wang et al., arXiv:2504.07369, 2025)."], "caution": "The crystal's structure or ground state is in some doubt; see the notes after the results.", "structure": {"cell": {"a": 5.448, "b": 16.372, "c": 5.5}, "sites": [["Ba", "4e", 0.2508, 0.2219, 0.0006], ["Pb", "4e", 0.2369, 0.3885, 0.4862], ["Y", "2a", 0.25, 0, 0], ["Cu", "2b", 0.233, 0.5, 0], ["Cu", "4e", 0.2499, 0.0997, 0.5001], ["O", "2c", 0, 0.0872, 0.25], ["O", "2c", 0, 0.9131, 0.25], ["O", "2d", 0.5, 0.0873, 0.25], ["O", "2d", 0.5, 0.9132, 0.25], ["O", "4e", 0.2168, 0.3889, 0.0672], ["O", "4e", 0.2484, 0.2555, 0.5023]], "relaxed_in": "r²SCAN+U (U = 3 eV on Cu)", "starting_structure": "a calculated one from the Materials Project"}, "values": {"filled_shells": {"Ba 5p": {"electrons_per_atom": 5.9, "centre_eV": -11.29, "lower_mark_eV": -11.6, "upper_mark_eV": -10.2}, "Pb 6s": {"electrons_per_atom": 1.7, "centre_eV": -6.33, "lower_mark_eV": -8.0, "upper_mark_eV": -0.8}, "Pb 6p": {"electrons_per_atom": 1.3, "centre_eV": -2.9, "lower_mark_eV": -5.4, "upper_mark_eV": -0.8}, "Y 4d": {"electrons_per_atom": 1.2, "centre_eV": -3.53, "lower_mark_eV": -6.0, "upper_mark_eV": -1.7}, "Cu 3d": {"electrons_per_atom": 9.4, "centre_eV": -3.46, "lower_mark_eV": -5.5, "upper_mark_eV": -1.3}, "O 2p": {"electrons_per_atom": 5.1, "centre_eV": -2.61, "lower_mark_eV": -5.5, "upper_mark_eV": -1.0}}, "shares_within_0.3_eV_of_the_valence_band_top_percent": {"O 2p": 52, "Cu 3d": 21, "Pb 6s": 15, "Pb 6p": 7, "the rest": 5}, "shares_within_0.3_eV_of_the_conduction_band_bottom_percent": {"Cu 3d": 66, "O 2p": 19, "Y 4d": 1, "the rest": 14}, "shares_of_the_highest_filled_state_percent": {"O 2p": 56, "Pb 6s": 21, "Pb 6p": 10, "Cu 3d": 10, "the rest": 2}, "shares_of_the_lowest_empty_state_percent": {"Cu 3d": 69, "O 2p": 14, "Y 4d": 1, "the rest": 16}}, "ground_state": {"method": "r²SCAN+U", "program": "our DFT code", "energy_above_hull_meV_per_atom": 0, "magnetic_order": "antiferromagnetic"}, "notes_on_the_results": {"notes": ["The highest energy at which Ba 5p holds most of the states is −10.90 eV, and the next band begins 2.75 eV above that.", "The remaining notes are on the crystal's structure and ground state.", "The electrons with a U may settle in several states, and this is the lowest that a search found in this cell."]}, "run_times": {"this_property": ["Our DFT code, r²SCAN+U single point with density of states, 2 runs (32 atoms, 108 k-points, 400-point k-mesh for the density of states, spin-polarised): 10 to 11 min each on 16 vCPUs (AMD EPYC).", "Of these, the runs added for the analysis of the shells (methods run: r²SCAN+U) used 2.7 vCPU-hours.", "Of these, the runs added for the analysis of the band edges (methods run: r²SCAN+U) used 2.9 vCPU-hours.", "A calculation may also rest on runs that weren't added for it."]}}